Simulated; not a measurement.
{"formula": "Hf2MoFe3", "space_group": "R-3m", "property": "magnetic ground state among collinear orders", "method": {"name": "r²SCAN", "program": "dft", "known_error": "On metals of V to Ni other than oxides and halides in our tests, it told rightly whether a magnet has a net moment or is an antiferromagnet in 82 of 96, made strong magnets' net moments 14% too large on average, and gave moments to 13 of 22 that have no magnetic order. Its competing phases and elements may have used any of our builds. Put on one zero, their energies agreed within 0.13 meV per atom in nine of ten, but about one magnetic run in fifty ended in another state."}, "notes": ["The moments are spins alone, and a site's is that within a sphere whose radius is about 0.4 of its atom's shortest bond.", "The values with spin–orbit coupling rest on a further run, with no atom moved and the spins started along c. All the others leave it out.", "r²SCAN puts the magnetic metals Cr, Fe and Co too low in energy beside many of their compounds, so one that has been made can seem unstable, most of all where that element is among its competing phases.", "Plain r²SCAN's moments in the antiferromagnetic metals that we tested were about right where the measured ones are large, but 1 to 2 μB too high where those are about 2 μB or less. Plain r²SCAN also gives moments, small or large, to many metals that have no magnetic order."], "caution": "Some of these results are doubtful; see the notes after them.", "structure": {"cell": {"a": 5.05, "c": 12.481}, "sites": [["Hf", "6c", 0, 0, 0.376], ["Mo", "3a", 0, 0, 0], ["Fe", "9d", 0.5, 0, 0.5]], "relaxed_in": "r²SCAN", "starting_structure": "a calculated one from the Alexandria database"}, "values": {"magnetic_order": "antiferromagnetic", "kind_of_order_is_decided_in_this_method": true, "net_moment_μB_per_formula_unit": 0.0, "site_moments_μB": {"Hf": [0.17, -0.17], "Fe": [2.44, -2.44]}, "with_spin_orbit": {"sizes_of_spin_moments_μB": {"Hf": 0.17, "Fe": 2.44}}, "without_it_on_the_same_k_points": {"sizes_of_spin_moments_μB": {"Hf": 0.17, "Fe": 2.45}}, "list_of_orders": [{"order": "the ground state's order (spins opposed in none of the Fe–Fe pairs at 2.52 Å and all at 4.43 Å)", "energy_meV_per_magnetic_atom": -60}, {"order": "parallel spins", "energy_meV_per_magnetic_atom": 0}, {"order": "spins opposed in 1/3 of the Fe–Fe pairs at 2.52 Å and 2/3 at 4.43 Å", "energy_meV_per_magnetic_atom": 111}, {"order": "spins opposed in 1/3 of the Fe–Fe pairs at 2.52 Å and 1/3 at 4.43 Å", "energy_meV_per_magnetic_atom": 135}]}, "ground_state": {"method": "r²SCAN", "program": "dft", "energy_above_hull_meV_per_atom": 87}, "notes_on_the_results": {"notes": ["By their coarse meshes of k-points, the list's energies can be several meV off.", "Spins are parallel out to 4.37 Å, and opposed in all of the Fe–Fe pairs at 4.41 Å and in none at 5.05 Å. The spins form alternating (001) layers, 4.2 Å apart.", "This is the lowest state found from ten collinear starts. The list's distances and energies, per Fe, are from rougher runs with fewer k-points, on the structure relaxed from parallel spins. With the two compared states relaxed and with the full k-points, this state lies 62 meV per Fe below parallel spins. The list leaves out further states, from +220 up."]}}